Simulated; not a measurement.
{"formula": "Y5Se", "space_group": "Cm", "property": "magnetic ground state among collinear orders", "method": {"name": "r²SCAN", "program": "dft", "known_error": "On metals with no moment on V to Ni or in an f shell in our tests, it told rightly whether a magnet has a net moment or is an antiferromagnet in 4 of 7, gave moments to 7 of 18 that have no magnetic order, and made weak magnets' moments several times too large. Its competing phases and elements may have used any of our builds. Put on one zero, their energies agreed within 0.13 meV per atom in nine of ten, but about one magnetic run in fifty ended in another state."}, "notes": ["The moments are spins alone, and a site's is that within a sphere whose radius is about 0.4 of its atom's shortest bond.", "A label such as Y1 counts that element's sites, in the structure's order.", "r²SCAN can give a metal moments that are too large, or that the real one lacks, and can choose the wrong order."], "caution": "Some of these results are doubtful; see the notes after them.", "values": {"magnetic_order": "ferromagnetic", "kind_of_order_is_decided_in_this_method": true, "net_moment_μB_per_formula_unit": 1.48, "magnetisation_T": 0.094, "site_moments_μB": {"Y1": 0.11, "Y2": 0.2, "Y3": 0.18, "Y4": 0.07, "Y5": 0.04}, "spin_polarisation_at_fermi_level_percent": -20, "list_of_orders": [{"order": "parallel spins", "energy_meV_per_magnetic_atom": 0}, {"order": "spins opposed in all of the Y1–Y2 pairs at 3.51 Å, none of the Y1–Y3 pairs at 3.62 Å and all of the Y2–Y2 pairs at 6.20 Å", "energy_meV_per_magnetic_atom": 9.4}, {"order": "spins opposed in none of the Y1–Y3 pairs at 3.62 Å, all of the Y1–Y5 pairs at 3.68 Å, all of the Y3–Y5 pairs at 3.81 Å and all at 5.89 Å", "energy_meV_per_magnetic_atom": 14.0}]}, "structure": {"cell": {"a": 11.842, "b": 3.705, "c": 8.557, "beta": 101.64}, "sites": [["Y", "2a", 0, 0, 0], ["Y", "2a", 0.0677, 0, 0.419], ["Y", "2a", 0.2976, 0, 0.1814], ["Y", "2a", 0.4021, 0, 0.6597], ["Y", "2a", 0.6931, 0, 0.7902], ["Se", "2a", 0.7669, 0, 0.4411]], "relaxed_in": "r²SCAN", "starting_structure": "a calculated one from the Alexandria database"}, "ground_state": {"method": "r²SCAN", "program": "dft", "energy_above_hull_meV_per_atom": 121}, "notes_on_the_results": {"notes": ["By their coarse meshes of k-points, the list's energies can be several meV off.", "The polarisation is averaged over about 0.1 eV, and is negative since it favours the minority spin.", "The pairs that Se bridges at over 140° are Y–Se–Y at 6.20 Å (141°).", "This is the lowest state found from 14 collinear starts. The list's distances and energies, per magnetic atom, are from rougher runs with fewer k-points, on the structure relaxed from parallel spins. With the two compared states relaxed and with the full k-points, the best other state lies 8.5 meV per magnetic atom higher. The list leaves out further states, from +18.2 up. The atoms that count as magnetic here are 3/5 of the Y."]}}